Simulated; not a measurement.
{"formula": "CaV1.25Sc0.75O4", "space_group": "P2_1/c", "property": "random alloy", "of": {"alloy": "Ca(V1-xScx)2O4", "x": 0.375}, "method": {"name": "r²SCAN+U (U = 1 eV on V) on a special quasirandom cell of 56 atoms, at 0 K and without the entropy of mixing; the gap is HSE06's without spin–orbit coupling, from that cell's highest filled level to its lowest empty one", "program": "The DFT code, and icet 4.0 for the arrangement", "known_error": "In our tests on seven magnetic oxides of Ti or V, HSE06's gap was 0.9 to 2.2 eV wider than the measured one."}, "notes": ["The gap is that of one small arrangement, whose outermost levels may lie on a few atoms, so it can differ in a larger cell.", "r²SCAN+U can choose the wrong magnetic order for an end member, or give one to a crystal that really has none.", "In so small a cell the nearest of the shared sites are filled in an ordered way, and not at random.", "The distances are means over each shared site's 6 nearest atoms.", "Sc is spread evenly over 2 kinds of site, though real atoms may prefer one.", "The formation energy is relative to fcc Ca, hcp Sc (ferromagnetic in r²SCAN, unlike the real metal; the moments lower that metal by about 40 meV per Sc atom), V's fitted energy and O₂'s fitted energy."], "values": {"band_gap_eV": 2.7, "mixing_energy_meV_per_atom": 9.5, "interaction_parameter_eV_per_shared_site": 0.142, "formation_energy_eV_per_atom": -3.163, "net_spin_moment_μB_per_atom": null, "mean_sizes_of_spin_moments_in_atomic_spheres_μB": {"V": 1.5}, "density_g_per_cm3": 4.34, "volume_Å3_per_atom": 11.01, "volume_above_vegards_law_percent": 0.0, "mean_nearest_neighbour_distances_Å": {"V–O": 2.05, "Sc–O": 2.11}}, "structure": {"cell": {"a": 3.067, "b": 10.831, "c": 9.286, "beta": 90.61}, "sites": [["Ca", "4e", 0.2421, 0.1536, 0.2452], [{"V": 0.625, "Sc": 0.375}, "4e", 0.2517, 0.112, 0.569], [{"V": 0.625, "Sc": 0.375}, "4e", 0.2526, 0.6051, 0.5801], ["O", "4e", 0.2331, 0.2177, 0.9789], ["O", "4e", 0.2493, 0.5735, 0.0806], ["O", "4e", 0.2588, 0.5246, 0.3799], ["O", "4e", 0.264, 0.6671, 0.7902]], "relaxed_in": "r²SCAN+U", "starting_structure": "one between the relaxed CaV2O4 and CaSc2O4, both begun in the structure of CaV2O4, which is a measured one from the Crystallography Open Database"}, "ground_state": {"method": "r²SCAN+U", "program": "dft", "energy_above_hull_meV_per_atom": 10}, "notes_on_the_results": {"notes": ["The cell's spins were started in the antiferromagnetic order that was found for CaV2O4, with its ions' orbitals filled as in the end members. No other start was tried, so a lower state may exist, and a real alloy's spins may be disordered. The mixing energy is taken from each end member's own lowest state, which for CaSc2O4 has no moments.", "The cell's net moment of 0.07 μB per atom doesn't count as a value, since it depends on how this one arrangement shares the atoms between the two directions of spin.", "The structure is the supercell's average, in CaV2O4's symmetry, and the atoms lie up to 0.10 Å from its sites. A learned potential took the relaxation's first steps, and DFT finished it."]}, "run_times": {"this_property": ["The learned potential PET-OMat, first guess at the structure, which DFT may not use (28 atoms): 9 s on 4 vCPUs (Intel Xeon).", "r²SCAN+U single point, 123 runs (spin-polarised): from 12 s (28 atoms, 32 k-points) to 2.2 min (28 atoms, 56 k-points, light settings) on 16 vCPUs (AMD EPYC), summing to 84 min.", "r²SCAN+U single point, 7 runs (28 atoms): from 11 s (56 k-points, light settings) to 5.2 min (128 k-points, spin-polarised) on 4 vCPUs, summing to 11 min.", "r²SCAN+U single point, 4 runs (spin-polarised): from 4 s (28 atoms, 40 k-points) to 5 s (56 atoms, 72 k-points) on one H100 GPU, summing to 19 s.", "r²SCAN+U search for the lowest filling of the orbitals, 4 runs (spin-polarised, light settings): from 99 s (56 atoms, 4 k-points) to 5.2 min (28 atoms, 10 k-points) on 4 vCPUs, summing to 14 min.", "r²SCAN+U relaxation, 15 runs (spin-polarised): from 25 s (28 atoms, 144 k-points, 2 steps) to 2.9 min (56 atoms, 45 k-points, 9 steps) on 16 vCPUs, summing to 23 min.", "r²SCAN+U relaxation, 2 runs (spin-polarised): 2.5 min (56 atoms, 16 k-points, 10 steps) and 3.4 min (28 atoms, 40 k-points, 9 steps) on 4 vCPUs.", "r²SCAN+U single point, 2 runs (28 atoms, 56 k-points, spin-polarised, light settings): 64 to 85 s each on 16 vCPUs (AMD EPYC).", "r²SCAN+U single point with band energies, 3 runs (56 atoms, 72 k-points, spin-polarised): from 70 s (bands at 19 k-points) to 2.2 min (bands at 69 k-points) on 16 vCPUs (AMD EPYC), summing to 5.0 min.", "The learned potential PET-MAD, first guess at the structure, which DFT may not use (56 atoms): 15 s on 4 vCPUs (AMD EPYC).", "r²SCAN single point, 4 runs: from 6 s (28 atoms, 120 k-points) to 30 s (56 atoms, 60 k-points) on 16 vCPUs, summing to 90 s.", "r²SCAN relaxation, 2 runs (56 atoms): 18 s (16 k-points, 7 steps) and 20 s (8 k-points, 5 steps) on 16 vCPUs.", "r²SCAN single point with band energies, 2 runs (28 atoms, 120 k-points): 6 s (bands at 4 k-points) and 20 s (bands at 74 k-points) on 16 vCPUs.", "The learned potential PET-OMat, relaxations of the shaken end members, with the choice of their supercell (56 atoms): 65 s on 4 vCPUs (AMD EPYC).", "icet and the learned potential PET-OMat, search for a special quasirandom structure, and its relaxation to start DFT from (56 atoms): 69 s on 4 vCPUs (AMD EPYC).", "r²SCAN+U relaxation (56 atoms, 18 k-points, spin-polarised, 5 steps): 3.6 min on 16 vCPUs (Intel Xeon).", "r²SCAN+U single point (56 atoms, 64 k-points, spin-polarised): 4.4 min on 16 vCPUs (Intel Xeon).", "r²SCAN+U single point with band energies, 2 runs (56 atoms, 64 k-points, spin-polarised): 3.2 min (bands at 94 k-points) and 8.2 min (bands at 81 k-points) on 16 vCPUs.", "HSE06 single point with band energies (56 atoms, 12 k-points, bands at 4 k-points, spin-polarised): 6.7 min on 32 vCPUs (Intel Xeon).", "Together these used 42 vCPU-hours and 19 s of an H100.", "Its runs, timed or not, include those on its pure end members."]}}